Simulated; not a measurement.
{"formula": "Cu3Ir4O12", "space_group": "Im-3", "property": "band gap", "method": {"name": "HSE06, without phonons or spin–orbit coupling", "program": "dft", "known_error": "In our tests HSE06 left no gap in two magnets that are measured to have one of about 1 eV or more."}, "notes": ["The calculation keeps the crystal's symmetry, so it could miss a gap that needs orbitals or charges to order, or atoms to pair.", "Spin–orbit coupling, which is left out, can open a gap in a partly filled 4d or 5d shell.", "An atomic sphere holds only a third to three quarters of a 4d or 5d ion's spin.", "The remaining notes are on the crystal's structure and ground state.", "r²SCAN binds monovalent Cu in oxides too weakly against divalent Cu and the metal, by about 0.1 eV for each Cu atom in our test against measurement. So it makes Cu₂O unstable against CuO and Cu, though the real one is stable.", "Without a U, r²SCAN can turn an insulating oxide or halide with moments into a metal.", "The magnetic orders were compared without spin–orbit coupling, which is strong on Ir, and can change which is lowest.", "r²SCAN can give a metal moments that are too large, or that the real one lacks, and can choose the wrong order."], "caution": "Some of these results are doubtful; see the notes after them.", "structure": {"cell": {"a": 7.371}, "sites": [["Cu", "6b", 0, 0.5, 0.5], ["Ir", "8c", 0.25, 0.25, 0.25], ["O", "24g", 0, 0.1772, 0.3165]], "relaxed_in": "r²SCAN", "starting_structure": "a calculated one from the Alexandria database"}, "values": {"band_gap_eV": 0.0, "sizes_of_the_largest_moments_within_atomic_spheres_μB": {"Cu": 0.42, "Ir": 0.39, "O": 0.11}}, "ground_state": {"method": "r²SCAN", "program": "dft", "energy_above_hull_meV_per_atom": 72, "band_gap_eV": 0.0, "band_gap_with_spin_orbit_eV": 0.0, "magnetic_order": "ferromagnetic", "kind_of_order_is_decided_in_this_method": false}, "notes_on_the_results": {"notes": ["Neither spin has a gap at the Fermi level in HSE06.", "HSE06's run for the gap ends with other moments than the ground state's: the net moment per formula unit goes from 5.16 to 4.82 μB.", "The remaining notes are on the crystal's structure and ground state.", "The magnetic order is undecided, since the lowest states are too close to rank with confidence."]}, "run_times": {"this_property": ["HSE06 single point with band energies (19 atoms, 5×5×5 k-mesh, bands at 9 k-points, spin-polarised): 5.9 min on 16 vCPUs (AMD EPYC).", "HSE06 single point with band energies (19 atoms, 5×5×5 k-mesh, bands at 9 k-points, spin-polarised): 7.5 min on 32 vCPUs (AMD EPYC).", "PBEsol+U single point, 6 runs (19 atoms, 3×3×3 k-mesh, spin-polarised): 5 to 9 s each on 4 vCPUs, summing to 42 s.", "PBEsol+U search for the lowest filling of the orbitals (19 atoms, 3×3×3 k-mesh, spin-polarised, light settings): 21 s on 4 vCPUs (AMD EPYC 9R45).", "Together these used 5.6 vCPU-hours."]}}